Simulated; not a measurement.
{"formula": "Bi10O12(SeO4)3", "space_group": "C2", "property": "point defect", "of": {"defect": "Pb on Bi's site", "site": ["Bi", "4c", 0.2412, 0.4961, 0.8152]}, "method": {"name": "DD-RSH-CAM supercell at one k-point, with the atoms held where r²SCAN left them after a search in PBEsol, and corrected for its size", "program": "VASP 6.6.1, with our DFT code for the band gap and the permittivities, and pydefect 0.10.1 for the correction", "known_error": "Four deep acceptors' levels were 0.4 to 1.2 eV deeper than measured."}, "notes": ["Only the nearest neighbours are listed, so longer bonds may be left out.", "In our tests on nine oxides of Zn, Cd or main-group metals, DD-RSH-CAM's gap was always wider than the measured one, by 0.7 eV on average. So this gap may be too wide, and levels may lie nearer one edge or both than is given.", "The remaining notes are on the crystal's structure and ground state.", "With spin–orbit coupling a gap in r²SCAN is usually too narrow, so it needn't be nearer the real one than the gap without."], "caution": "Some of these results are doubtful; see the notes after them.", "values": {"host_band_gap_eV": 4.82, "stable_charges": [2, -1], "further_charges_may_be_stable": true, "transition_levels": [{"charges": "+2/-1", "above_valence_band_eV": 1.69, "below_conduction_band_eV": 3.13}]}, "structure": {"cell": {"a": 23.791, "b": 5.706, "c": 8.502, "beta": 97}, "sites": [["Bi", "4c", 0.0347, 0, 0.3156], ["Bi", "4c", 0.077, 0.4985, 0.5877], ["Bi", "4c", 0.1463, 0.4959, 0.2398], ["Bi", "4c", 0.1933, 0.9236, 0.5443], ["Bi", "4c", 0.2412, 0.4961, 0.8152], ["Se", "2a", 0, 0.4875, 0], ["Se", "4c", 0.1304, 0.9728, 0.9177], ["O", "2b", 0, 0.2064, 0.5], ["O", "2b", 0, 0.7231, 0.5], ["O", "4c", 0.0201, 0.3278, 0.8553], ["O", "4c", 0.0526, 0.6543, 0.079], ["O", "4c", 0.0798, 0.9031, 0.7759], ["O", "4c", 0.1007, 0.274, 0.3942], ["O", "4c", 0.1077, 0.7578, 0.4154], ["O", "4c", 0.1127, 0.0972, 0.0794], ["O", "4c", 0.1686, 0.7366, 0.9735], ["O", "4c", 0.1739, 0.1518, 0.8371], ["O", "4c", 0.1771, 0.5726, 0.6336], ["O", "4c", 0.2207, 0.7593, 0.3395], ["O", "4c", 0.2235, 0.2758, 0.3129]], "relaxed_in": "r²SCAN", "starting_structure": "a guess, made by putting other elements into another crystal's structure, and relaxing or resizing it with learned potentials"}, "ground_state": {"method": "r²SCAN", "program": "our DFT code", "energy_above_hull_meV_per_atom": 0, "magnetic_order": "none"}, "notes_on_the_results": {"notes": ["Charges from +3 to −1 were calculated, in a supercell of 74 atoms whose images lie 10.2 Å apart. There, at one mean-value k-point, away from Γ, VASP relaxed 19 defect structures with PBEsol, and then, with r²SCAN, the best at each charge that the defect held. A relaxation stops, often at its first step in the second functional, once it is predicted to gain under 4 meV more in the first or 8 meV in the second, and that gain is counted. One that runs out of steps may have up to 50 meV left. The size correction (after Kumagai and Oba) uses a static permittivity of 20 to 44 by axis. Of three sites it is on the one that is lowest at a charge of −1, by 0.21 and 0.26 eV in PBEsol. Its other charges were started only there, and on another site its levels may differ. Of the five sites that Bi has, only three were calculated.", "VASP then ran DD-RSH-CAM on five of the defect's structures and on the perfect cell, with the atoms held. Those are the states that were stable in r²SCAN or might become so, and the hybrid hasn't tested any other charge. The valence-band top is the perfect cell's highest level, moved by r²SCAN's step from its k-point to the true top, and the gap of 4.8 eV is DD-RSH-CAM's by our DFT code. These values leave out spin–orbit coupling, which narrows the ground state's gap by 0.28 eV. DD-RSH-CAM's share of exact exchange falls from 100% at short range to 21% at long range, which is the inverse of the crystal's electronic permittivity, and is half way between at 0.4 Å.", "As the Fermi level rises through the gap, the defect's charge goes from +2 to −1. (+2/−1) lies 1.69 eV above the valence-band top and 3.13 eV below the conduction-band bottom. It takes more than one electron at once (negative U), and there the charge +1 lies 0.07 eV higher and 0 lies 0.53 eV higher.", "Counting from the valence-band top, the study from r²SCAN's energies, in HSE06's gap of 3.9 eV, has (+2/−1) at 0.98 eV. That puts (+2/−1) 2.93 eV below HSE06's conduction-band bottom.", "At a charge of −1, it has 4 O at 2.21 to 2.62 Å, where Bi had 4 O at 2.08 to 2.56 Å. At a charge of +2, with one unpaired electron and 92% of the atoms' spin on two O, it has 6 O at 2.31 to 2.74 Å, where Bi had 5 O at 2.08 to 2.69 Å, and lies 0.7 Å off the site, and one O atom has moved 1.3 Å off its site, and two O have formed a bond of 1.38 Å.", "At a charge of +2, DD-RSH-CAM leaves a force of 3.1 eV/Å, net of any in the perfect cell, on an atom, so that state might gain up to some tenths of an eV by relaxing.", "At a charge of +3 at least one starting structure didn't settle, or rearranged the whole cell, and is left out. Spin–orbit coupling is left out, and could move a level in the 6p shell of Pb by half an eV or more, though hardly one in its 6s shell.", "The remaining notes are on the crystal's structure and ground state.", "The ground state's band edges weren't searched for again with spin–orbit coupling, so its gap with that may be too wide.", "Without spin–orbit coupling, a wide gap in r²SCAN of an oxide of Bi is typically within about 10% of the measured edge of absorption."]}, "run_times": {"this_property": ["Our DFT code, r²SCAN DFPT permittivity and Born charges with their ground state (37 atoms, 25 k-points, further k-points of its own for the field's response): 78 s on 16 vCPUs (Intel Xeon).", "Our DFT code, RPA@r²SCAN dielectric matrix at one q-point with its ground state (37 atoms, 3 k-points, 2,390 empty bands, 100 eV screening cutoff): 7.1 min on 16 vCPUs (Intel Xeon).", "Our DFT code, DD-RSH-CAM single point (37 atoms, 15 k-points): 5.3 min on 16 vCPUs (Intel Xeon).", "Our DFT code, DD-RSH-CAM's screened stand-in single point with band energies (37 atoms, 15 k-points, bands at 6 k-points): 13 min on 16 vCPUs (Intel Xeon).", "Our DFT code, r²SCAN single point, 2 runs (37 atoms): 15 s (25 k-points) and 37 s (80 k-points) on 16 vCPUs (AMD EPYC).", "Our DFT code, HSE06 single point with band energies (37 atoms, 15 k-points, bands at 6 k-points): 19 min on 16 vCPUs (Intel Xeon).", "Our DFT code, r²SCAN single point with band energies (37 atoms, 36 k-points, bands at 4 k-points): 30 s on 16 vCPUs (Intel Xeon).", "Our DFT code, r²SCAN DFPT Γ-point phonons, permittivity and Born charges with their ground state (37 atoms, 25 k-points, further k-points of its own for the field's response): 4.6 min on 16 vCPUs (AMD EPYC).", "Our DFT code, r²SCAN DFPT Γ-point phonons with their ground state (37 atoms, 80 k-points): 14 min on 16 vCPUs (AMD EPYC).", "pydefect, finite-size charge corrections, 33 runs: 2 to 3 s each on 4 vCPUs (Intel Xeon), summing to 72 s.", "Its runs, timed or not, include those on the perfect crystal, and the semilocal search for the defect's structures."]}}